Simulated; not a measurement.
{"formula": "Cu3FeS8", "space_group": "R-3", "property": "relaxed structure and formation energy", "method": {"name": "r²SCAN", "program": "dft", "known_error": "On compounds other than oxides and halides in our tests, it missed measured formation enthalpies by 0.06 eV per atom and volumes by 1.6% on average. Its competing phases and elements may have used any of our builds. Put on one zero, their energies agreed within 0.13 meV per atom in nine of ten, but about one magnetic run in fifty ended in another state."}, "notes": ["A learned potential took the relaxation's first steps, and DFT finished it. No distortion of lower symmetry was looked for, except any that an order of spins or orbitals brings, so the crystal may be unstable against one.", "The hull is built from a list of measured and predicted phases of these elements, in the same method. Most of those were relaxed by a learned potential and then loosely by DFT, which in a few left the potential's cell as it was.", "In our tests the cohesive energies of 22 transition metals missed by 0.4 eV per atom on average, and a compound carries its elements' errors in proportion.", "The states at the Fermi level are averaged over about 0.1 eV.", "A label such as S1 counts that element's sites, in the structure's order.", "The relaxed crystal is itself among the listed phases, one from the Materials Project."], "values": {"formation_energy_eV_per_atom": -0.256, "energy_above_hull_meV_per_atom": 21, "cohesive_energy_eV_per_atom": 3.59, "band_gap_eV": 0.0, "states_at_fermi_level_per_eV_per_atom": 0.36, "unenhanced_sommerfeld_coefficient_mJ_per_K2_per_mol_of_atoms": 0.86, "density_g_per_cm3": 4.55, "volume_Å3_per_atom": 15.29, "magnetic_order": "none", "dimensions_of_bonding": 3, "is_polar": false, "nearest_neighbours_Å": {"S–S": 2.01, "Fe–S": 2.3, "Cu–S": 2.4}, "neighbours": {"Cu": "6 S (2 at 2.40, 2 at 2.44 and 2 at 2.46 Å) [CuS₆ octahedron, angles 86 to 94°]", "Fe": "6 S at 2.30 Å [FeS₆ octahedron]", "S1": "1 S at 2.01 Å and 3 Cu at 2.40 Å", "S2": "1 S at 2.07 Å, 1 Fe at 2.30 Å and 2 Cu at 2.44 and 2.46 Å"}, "lowest_mixture_of_other_formulas": [{"formula": "CuFeS2", "space_group": "I-42d", "share_of_atoms": 0.333, "formation_energy_eV_per_atom": -0.539, "structure_is_from": "the Materials Project"}, {"formula": "CuS", "space_group": "R-3m", "share_of_atoms": 0.333, "formation_energy_eV_per_atom": -0.293, "structure_is_from": "our own calculations"}, {"formula": "S", "share_of_atoms": 0.333}], "energy_above_that_mixture_meV_per_atom": 21}, "measured": ["Measured on Cu3FeS8 (fukuchilite, Pa-3): density 4.86 g/cm³ (natural mineral, intergrown with pyrite and covellite).", "Measured on Cu3FeS8 (fukuchilite, pyrite group, Pa-3): density 4.8 g/cm³ (calculated from X-ray cell)."], "structure": {"cell": {"a": 8.005, "c": 9.92}, "sites": [["Cu", "9d", 0.5, 0, 0.5], ["Fe", "3b", 0, 0, 0.5], ["S", "6c", 0, 0, 0.1014], ["S", "18f", 0.0289, 0.2538, 0.3732]], "relaxed_in": "r²SCAN", "before_relaxation": {"source": "a calculated one from the Materials Project", "space_group": "R-3", "cell": {"a": 8.022, "c": 9.952}, "sites": [["Cu", "9d", 0.5, 0, 0.5], ["Fe", "3b", 0, 0, 0.5], ["S", "6c", 0, 0, 0.1017], ["S", "18f", 0.0284, 0.2524, 0.3736]]}}, "notes_on_the_results": {"notes": ["Through its 6 S, Cu shares corners with 8 Cu (Cu–S–Cu 111 to 113°) and 4 Fe. Through its 6 S, Fe shares corners with 12 Cu.", "The formation energy is relative to fcc Cu, ferromagnetic bcc Fe and orthorhombic S₈.", "The CuS in the mixture lies 8 meV per atom below a measured form, which is in space group P6_3/mmc (COD 9009723).", "Another structure of this formula, one from the Materials Project in space group P2_1/c, lies 8 meV per atom above the crystal.", "No lower state came from starting with parallel or opposed spins. The first, coarse run had moments, which died in the relaxation."]}, "run_times": {"relaxation_and_ground_state": ["The learned potential PET-OMat, first guess at the structure, which DFT may not use (12 atoms): 11 s on 4 vCPUs (Intel Xeon).", "r²SCAN single point, 4 runs: from 10 s (12 atoms, 196 k-points, light settings) to 15 s (12 atoms, 6×6×6 k-mesh, light settings) on 4 vCPUs (AMD EPYC), summing to 52 s.", "r²SCAN single point, 14 runs: from 6 s (12 atoms, 432 k-points) to 49 s (24 atoms, 108 k-points, spin-polarised, light settings) on 16 vCPUs, summing to 4.7 min.", "r²SCAN relaxation, 4 runs (spin-polarised): from 9 s (12 atoms, 250 k-points, 5 steps) to 2.8 min (24 atoms, 100 k-points, 11 steps) on 16 vCPUs (AMD EPYC), summing to 5.2 min.", "r²SCAN single point, 3 runs (12 atoms, spin-polarised, light settings): from 16 s (175 k-points) to 25 s (196 k-points) on 16 vCPUs (AMD EPYC), summing to 59 s.", "r²SCAN relaxation, with its SCF unconverged, 2 runs (12 atoms, 196 k-points, spin-polarised, 2 steps): 1.8 to 2.0 min each on 16 vCPUs (AMD EPYC).", "r²SCAN relaxation, 2 runs (12 atoms, 196 k-points, spin-polarised, 12 steps): 14 to 16 min each on 16 vCPUs (AMD EPYC).", "r²SCAN single point with band energies (12 atoms, 250 k-points, bands at 178 k-points): 6 s on 16 vCPUs (AMD EPYC).", "Together these used 12 vCPU-hours."]}}